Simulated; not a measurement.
{"formula": "Ti3Cu3O", "space_group": "Fd-3m", "property": "magnetic ground state among collinear orders", "method": {"name": "r²SCAN", "program": "dft", "known_error": "On metals with no moment on V to Ni or in an f shell in our tests, it told rightly whether a magnet has a net moment or is an antiferromagnet in 4 of 7, gave moments to 7 of 18 that have no magnetic order, and made weak magnets' moments several times too large."}, "notes": ["The moments are spins alone, and a site's is that within a sphere whose radius is about 0.4 of its atom's shortest bond.", "A label such as Cu2 counts that element's sites, in the structure's order.", "The polarisation is averaged over about 0.1 eV.", "r²SCAN binds monovalent Cu in oxides too weakly against divalent Cu and the metal, by about 0.1 eV for each Cu atom in our test against measurement. So it makes Cu₂O unstable against CuO and Cu, though the real one is stable."], "caution": "Some of these results are doubtful; see the notes after them.", "structure": {"origin_choice": 2, "cell": {"a": 11.166}, "sites": [["Ti", "48f", 0.439, 0.125, 0.125], ["Cu", "16c", 0, 0, 0], ["Cu", "32e", 0.2087, 0.2087, 0.2087], ["O", "16d", 0.5, 0.5, 0.5]], "relaxed_in": "r²SCAN", "starting_structure": "a measured one from the Crystallography Open Database"}, "values": {"magnetic_order": "ferromagnetic", "kind_of_order_is_decided_in_this_method": true, "net_moment_μB_per_formula_unit": 1.3, "magnetisation_T": 0.17, "site_moments_μB": {"Ti": 0.25, "Cu2": 0.06}, "spin_polarisation_at_fermi_level_percent": 12, "list_of_orders": [{"order": "parallel spins", "energy_meV_per_magnetic_atom": 0}, {"order": "spins opposed in all of the Ti–Ti pairs at 2.94 Å, none at 2.97 Å and all at 4.18 Å (0.3 μB on only 2/3 of the Ti)", "energy_meV_per_magnetic_atom": 11.9}, {"order": "spins opposed in none of the Ti–Ti pairs at 2.94 Å, all at 2.97 Å and all at 4.18 Å (0.2 μB on only half of the Ti)", "energy_meV_per_magnetic_atom": 12.5}, {"order": "spins opposed in none of the Ti–Ti pairs at 2.94 Å, 1/4 at 2.97 Å and half at 4.18 Å (0.2 μB on only half of the Ti)", "energy_meV_per_magnetic_atom": 13.2}]}, "ground_state": {"method": "r²SCAN", "program": "dft", "energy_above_hull_meV_per_atom": 5}, "notes_on_the_results": {"notes": ["By their coarse meshes of k-points, the list's energies can be several meV off.", "The pairs that O bridges at over 140° are Ti–O–Ti at 4.18 Å (180°). DFT often gives a metal weak moments that the real one lacks, so this one's may not be real.", "This is the lowest state found from nine collinear starts. The list's distances and energies, per Ti, are from rougher runs with fewer k-points, on the structure relaxed from parallel spins. With the full k-points, and relaxed only where that promised a gain, the best other state lies 11.4 meV per Ti higher. The list leaves out further states, from +13.6 up."]}}